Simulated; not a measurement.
{"formula": "Rb2Co(H2P2O7)2·2H2O", "space_group": "P-1", "property": "dielectric response", "method": {"name": "r²SCAN+U (U = 2.3 eV on Co) finite displacements for the vibrations and the Born charges, by forces and Berry phases, and HSE06 perturbation theory for the electronic permittivity, at 0 K, in its magnetic order", "program": "dft", "known_error": "In our tests of this method on magnetic insulators in which HSE06 gave a value, most of them with a U, the electronic permittivity was typically 5% from the measured one (12 crystals, whose mean errors reached 10%), and the static one typically 7% (15, many measured at room temperature, whose mean errors reached 21%), but no tested crystal was molecular or hydrogen-bonded."}, "notes": ["Perturbation theory here doesn't take r²SCAN with spin, so the electronic permittivity is HSE06's, on the same structure.", "Any group that turns in the real crystal, and would add to the static permittivity, is held here in one orientation.", "The indices and the reflectance, at normal incidence, hold well below the gap and above the vibrations, and the polarisability is by Clausius and Mossotti's relation. A single permittivity is a mean over directions, and the single index and the reflectance follow from the mean electronic permittivity. The principal indices are listed lowest first, and the birefringence is their spread.", "Tensors have x along a and y in the plane of a and b, and a Born tensor is that of the atom at its site's listed position, with a row for each direction of the field. An element's sites are numbered in the structure's order.", "The listed frequencies are harmonic, at Γ and transverse, with each degenerate set given once. Stability away from Γ wasn't calculated.", "The remaining notes are on the crystal's structure and ground state.", "In our tests on oxides, the gap in r²SCAN with a U missed measured ones by 0.5 eV on average, and was about as often too wide as too narrow.", "r²SCAN+U can choose the wrong magnetic order, or give one to a crystal that really has none."], "caution": "Some of these results are doubtful; see the notes after them.", "values": {"static_permittivity": 5.43, "electronic_permittivity": 2.28, "ionic_permittivity": 3.14, "refractive_index": 1.51, "principal_refractive_indices": [1.499, 1.502, 1.531], "birefringence": 0.032, "reflectance_below_the_gap": 0.041, "electronic_polarisability_Å3_per_formula_unit": 26.5, "static_permittivity_tensor": [[6.29, 0.39, 0], [0.39, 5.05, -0.1], [0, -0.1, 4.93]], "electronic_permittivity_tensor": [[2.31, 0.02, 0.04], [0.02, 2.26, 0.01], [0.04, 0.01, 2.28]], "born_charges_e": [{"site": "Rb", "mean": 1.26, "tensor": [[1.29, -0.07, 0.03], [-0.07, 1.26, 0.02], [0.04, 0, 1.23]]}, {"site": "Co", "mean": 2.18, "tensor": [[1.93, 0.07, 0.06], [0.01, 2.44, 0.23], [0.09, 0.14, 2.15]]}, {"site": "H1", "mean": 0.64, "tensor": [[0.32, 0, 0.09], [-0.02, 0.33, 0.16], [-0.02, 0.29, 1.25]]}, {"site": "H2", "mean": 0.59, "tensor": [[0.54, 0.29, 0.09], [0.37, 0.95, 0.19], [0.08, 0.13, 0.29]]}, {"site": "H3", "mean": 0.8, "tensor": [[0.41, -0.07, 0.31], [-0.23, 0.44, -0.65], [0.41, -0.2, 1.56]]}, {"site": "H4", "mean": 0.91, "tensor": [[1.98, 0.68, 0.05], [0.37, 0.44, 0.02], [-0.03, -0.02, 0.32]]}, {"site": "P1", "mean": 3.3, "tensor": [[3.63, -0.11, 0.23], [0.05, 3.1, 0.15], [0.32, -0.26, 3.16]]}, {"site": "P2", "mean": 3.34, "tensor": [[3.49, -0.19, -0.16], [0.01, 3.47, -0.18], [-0.19, -0.09, 3.05]]}, {"site": "O1", "mean": -1.12, "tensor": [[-0.84, -0.14, -0.12], [-0.13, -1.19, 0.01], [-0.06, -0.05, -1.33]]}, {"site": "O2", "mean": -1.66, "tensor": [[-2.88, 0.42, -0.05], [0.36, -0.96, -0.03], [-0.08, 0.01, -1.14]]}, {"site": "O3", "mean": -1.49, "tensor": [[-1.35, -0.2, -0.26], [-0.26, -1.64, -0.57], [-0.27, -0.42, -1.46]]}, {"site": "O4", "mean": -1.64, "tensor": [[-2.03, -0.11, -0.65], [-0.07, -0.99, 0.02], [-0.45, 0.11, -1.89]]}, {"site": "O5", "mean": -1.61, "tensor": [[-1.15, 0.02, -0.17], [-0.09, -2.08, 0.61], [-0.13, 0.41, -1.61]]}, {"site": "O6", "mean": -1.43, "tensor": [[-1.05, -0.26, -0.07], [-0.15, -1.61, 0.67], [-0.13, 0.55, -1.63]]}, {"site": "O7", "mean": -1.47, "tensor": [[-1.22, 0.04, 0.03], [0.05, -1.84, -0.55], [0.03, -0.54, -1.35]]}, {"site": "O8", "mean": -1.51, "tensor": [[-2.12, -0.32, 0.61], [-0.19, -0.9, 0], [0.45, 0, -1.53]]}], "infrared_active_frequencies_cm-1": [58, 65, 80, 96, 101, 130, 151, 163, 169, 183, 212, 232, 258, 264, 314, 332, 366, 377, 411, 456, 473, 506, 528, 563, 580, 681, 724, 755, 824, 907, 912, 943, 966, 981, 1082, 1094, 1163, 1183, 1301, 1356, 1666, 2620, 2640, 3405, 3445], "permittivity_that_each_adds": [0.6, 0.25, 0.12, 0.24, 0.13, 0.04, 0.0, 0.03, 0.09, 0.15, 0.14, 0.03, 0.08, 0.06, 0.03, 0.11, 0.06, 0.05, 0.02, 0.02, 0.14, 0.04, 0.07, 0.03, 0.01, 0.02, 0.04, 0.03, 0.01, 0.02, 0.1, 0.02, 0.04, 0.01, 0.07, 0.01, 0.05, 0.06, 0.01, 0.01, 0.0, 0.05, 0.04, 0.01, 0.01], "other_optical_frequencies_cm-1": [48, 57, 60, 74, 93, 107, 112, 127, 141, 152, 179, 196, 236, 243, 298, 312, 348, 380, 410, 453, 468, 508, 534, 547, 582, 677, 716, 769, 810, 898, 926, 958, 965, 989, 1067, 1105, 1165, 1207, 1297, 1357, 1669, 2572, 2654, 3405, 3444], "highest_polar_longitudinal_frequency_cm-1": 3480}, "structure": {"cell": {"a": 6.935, "b": 7.41, "c": 7.742, "alpha": 81.1, "beta": 70.73, "gamma": 85.08}, "sites": [["Rb", "2i", 0.4013, 0.7753, 0.2074], ["Co", "1a", 0, 0, 0], ["H", "2i", 0.1217, 0.1856, 0.6477], ["H", "2i", 0.1156, 0.3202, 0.7901], ["H", "2i", 0.2363, 0.4622, 0.041], ["H", "2i", 0.4251, 0.2351, 0.4181], ["P", "2i", 0.1561, 0.2321, 0.2587], ["P", "2i", 0.2602, 0.6932, 0.745], ["O", "2i", 0.0562, 0.2104, 0.7753], ["O", "2i", 0.0856, 0.7339, 0.6463], ["O", "2i", 0.1918, 0.113, 0.1098], ["O", "2i", 0.2356, 0.158, 0.4151], ["O", "2i", 0.2357, 0.4996, 0.8431], ["O", "2i", 0.2465, 0.4247, 0.1709], ["O", "2i", 0.2519, 0.8376, 0.8637], ["O", "2i", 0.4526, 0.707, 0.5687]], "relaxed_in": "r²SCAN+U (U = 2.3 eV on Co)", "starting_structure": "a calculated one from the Materials Project"}, "ground_state": {"method": "r²SCAN+U", "program": "dft", "energy_above_hull_meV_per_atom": 0, "magnetic_order": "ferromagnetic", "kind_of_order_is_decided_in_this_method": false}, "notes_on_the_results": {"notes": ["Of the 3.14 that the ions add to the mean permittivity, 0.60 comes from the vibration at 58 cm⁻¹ (kinetic energy 64% Rb and 25% O). The polar vibrations' mean frequency, weighted by what each adds and taken over inverse squares, is 100 cm⁻¹.", "The lowest optical vibration's kinetic energy is 49% Rb, 36% O and 14% P, and the highest one's 92% H.", "A proton lies in a short hydrogen bond, which harmonic vibrations describe poorly.", "The structure's symmetry forbids piezoelectricity.", "For comparison, the crystal was relaxed again and calculated wholly in PBEsol, with a U of 3.32 eV on Co. Its volume there is 0.5% larger. Its gap on the k-mesh is then 3.40 eV. That gives a mean electronic permittivity of 2.46 and a static one of 6.15, with the lowest vibration at 47 cm⁻¹. That relaxation, and any run in PBEsol with phonons or Berry phases, count in this record's times, but not in its values.", "The remaining notes are on the crystal's structure and ground state.", "The magnetic order is undecided, since the lowest states are too close to rank with confidence."]}, "run_times": {"this_property": ["r²SCAN+U finite-difference Γ-point phonons with their ground state (31 atoms, 36 k-points, spin-polarised): 22 min on 16 vCPUs (AMD EPYC).", "r²SCAN+U single point with Berry-phase polarisation, 94 runs (31 atoms, 36 k-points, spin-polarised): 12 to 38 s each on 16 vCPUs (AMD EPYC), summing to 39 min.", "HSE06 single point (31 atoms, 8 k-points, spin-polarised): 48 s on 16 vCPUs (AMD EPYC).", "HSE06 DFPT permittivity and Born charges with their ground state (31 atoms, 8 k-points, further k-points of its own for the field's response, spin-polarised): 4.3 min on 32 vCPUs (AMD EPYC).", "PBEsol+U single point, 3 runs (31 atoms, spin-polarised): from 15 s (36 k-points) to 30 s (120 k-points) on 16 vCPUs (AMD EPYC), summing to 61 s.", "PBEsol+U search for the lowest filling of the orbitals (31 atoms, 8 k-points, spin-polarised, light settings): 58 s on 4 vCPUs (AMD EPYC).", "PBEsol+U relaxation (31 atoms, 36 k-points, spin-polarised, 12 steps): 41 s on 16 vCPUs (AMD EPYC).", "PBEsol+U single point with band energies, 2 runs (31 atoms, 120 k-points, spin-polarised): 33 s (bands at 47 k-points) and 41 s (bands at 126 k-points) on 16 vCPUs (AMD EPYC).", "PBEsol+U DFPT Γ-point phonons, permittivity and Born charges with their ground state (31 atoms, 36 k-points, spin-polarised): 54 min on 16 vCPUs (AMD EPYC).", "Together these used 34 vCPU-hours."]}}